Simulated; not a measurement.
{"formula": "LiV2F10·2H2O", "space_group": "P1", "property": "effective masses", "method": {"name": "r²SCAN+U+rVV10 without spin–orbit coupling or phonons, as the bare bands' conductivity masses, averaged over each edge's carriers at 300 K", "program": "The DFT code and BoltzTraP2 26.3.1"}, "notes": ["A carrier's mass is the harmonic mean over directions.", "The distance to the next band is the least at one k-point, among the states within 0.1 eV of the edge.", "A density-of-states mass is that of one band with both spins which would hold as many carriers.", "The moments are held in their order, which a real crystal may have lost at 300 K. Another order, even of nearly the same energy, can halve or double a heavy mass.", "Values are capped at 50 mₑ. A heavier mass is only rough, and the interpolation's noise can make it far too light.", "These masses can depend strongly on the U, and with the same U two codes differed by a quarter in one of our tests. Real carriers in such a crystal may hop as small polarons, which are left out.", "Coordinates of k are in the reciprocal axes of the conventional cell.", "The remaining notes are on the crystal's structure and ground state.", "In our tests on five chlorides and bromides, the gap in r²SCAN with a U was up to 1.5 eV too narrow. We have tested no fluoride, whose gap may be several eV too narrow.", "r²SCAN+U+rVV10 can choose the wrong magnetic order, or give one to a crystal that really has none.", "A U can give moments to a compound with one d electron that really has none, as it does the metal SrVO₃, and VO₂, whose ions really pair."], "caution": "Some of these results are doubtful; see the notes after them.", "structure": {"cell": {"a": 5.43, "b": 4.984, "c": 7.625, "alpha": 81.4, "beta": 82.36, "gamma": 75.69}, "sites": [["Li", "1a", -0.0848, 0.0501, -0.012], ["V", "1a", 0.4525, 0.941, 0.784], ["V", "1a", 0.9991, 0.4469, 0.2866], ["O", "1a", 0.6306, 0.6729, 0.3377], ["O", "1a", 0.768, 0.6477, 0.7215], ["H", "1a", 0.5432, 0.7314, 0.2289], ["H", "1a", 0.5938, 0.8298, 0.4084], ["H", "1a", 0.752, 0.4537, 0.7527], ["H", "1a", 0.9432, 0.6598, 0.7311], ["F", "1a", -0.0185, 0.6722, 0.077], ["F", "1a", 0.0878, 0.7016, 0.3791], ["F", "1a", 0.1672, 0.1991, 0.8571], ["F", "1a", 0.2989, 0.2607, 0.2207], ["F", "1a", 0.251, 0.7267, 0.7328], ["F", "1a", 0.4664, 0.7806, 0.0138], ["F", "1a", 0.4838, 1.0868, 0.556], ["F", "1a", 0.6718, 0.1587, 0.8358], ["F", "1a", 0.836, 0.2398, 0.1902], ["F", "1a", 0.9606, 0.2525, 0.4904]], "relaxed_in": "r²SCAN+U+rVV10 (U = 1 eV on V)", "starting_structure": "a calculated one from the Materials Project"}, "values": {"electron_mass_mₑ": "over 50", "electron_masses_by_direction_mₑ": {"at 7° from a": 35, "at 7° from b": "over 50", "normal to the ab plane": "over 50"}, "electron_mass_within_layers_mₑ": 49, "electron_density_of_states_mass_mₑ": 23, "effective_density_of_conduction_states_at_300_K_per_cm3": 2.7e+21, "conduction_bottom_at": "zone-boundary point k = (0, 0.5, 0.5)", "distance_to_the_next_conduction_band_of_its_spin_eV": 0.03, "distance_to_the_conduction_bottom_of_the_other_spin_eV": 0.0, "hole_mass_mₑ": 9.5, "hole_masses_by_direction_mₑ": {"at 8° from a": 4.3, "at 10° from the normal to the ac plane": 12, "normal to the ab plane": "over 50"}, "hole_mass_within_layers_mₑ": 6.4, "hole_density_of_states_mass_mₑ": 6.5, "effective_density_of_valence_states_at_300_K_per_cm3": 4.1e+20, "valence_top_at": "zone-boundary point k = (0.5, 0.5, 0.5)", "distance_to_the_next_valence_band_of_its_spin_eV": 2.14, "distance_to_the_valence_top_of_the_other_spin_eV": 2.23}, "ground_state": {"method": "r²SCAN+U+rVV10", "program": "dft", "energy_above_hull_meV_per_atom": 33, "magnetic_order": "ferromagnetic", "kind_of_order_is_decided_in_this_method": false}, "notes_on_the_results": {"notes": ["Electrons, whose edge lies at the zone-boundary point k = (0, 0.5, 0.5): 35.4 mₑ at 7° from a, 78 at 7° from b and 790 normal to the ab plane, with a harmonic mean of 71. Within the layers the mass runs from 35.4 mₑ at 7° from a to 79 at 7° from b, with a harmonic mean of 48.8, or 41.4 with the heavier counted as 50. Their density-of-states mass, that of one band with both spins which would hold as many carriers as all their valleys do, is 22.6 mₑ. At the edge's own wavevector, the next band of its spin lies 0.10 eV higher. Among the states within 0.1 eV of the edge, that vertical distance falls to about 0.03 eV. The other spin's edge lies at about the same level.", "Holes, whose edge lies at the zone-boundary point k = (0.5, 0.5, 0.5): 4.29 mₑ at 8° from a, 12.3 at 10° from the normal to the ac plane and 3800 normal to the ab plane, with a harmonic mean of 9.54. Within the layers the mass runs from 4.29 mₑ at 8° from a to 12.3 at 10° from the normal to the ac plane, with a harmonic mean of 6.36. Their density-of-states mass, that of one band with both spins which would hold as many carriers as all their valleys do, is 6.49 mₑ. At the edge's own wavevector, the next band of its spin lies 2.32 eV lower. Among the states within 0.1 eV of the edge, that vertical distance falls to about 2.14 eV. The other spin's edge lies about 2.23 eV lower.", "The gap of these bands, 0.31 eV, is well under HSE06's, 1.97, but HSE06 can overstate the gaps of such compounds, so either may be the nearer.", "The real crystal may be a metal, without these band edges.", "The remaining notes are on the crystal's structure and ground state.", "The crystal's relaxation moved far from the starting structure.", "The magnetic order is undecided, since the lowest states are too close to rank with confidence.", "The gap depends on the order: in r²SCAN+U+rVV10 and on the same k-points, another state, with opposed spins and no net moment, has a gap that is 0.08 eV wider."], "on_the_method": {"known_error": "We have no test on magnets or on bands as narrow as its electrons' and holes', whose masses depend strongly on the functional and the U, and whose real carriers often hop as small polarons."}}, "run_times": {"this_property": ["r²SCAN+U+rVV10 single point with band energies, 4 runs (19 atoms, 224 k-points, spin-polarised): from 67 s (bands at 162 k-points) to 1.9 min (bands at 320 k-points) on 16 vCPUs (Intel Xeon), summing to 5.5 min.", "BoltzTraP2, band interpolation and Boltzmann transport (19 atoms, 7 bands, 312 irreducible k-points): 5 s on 4 vCPUs (Intel Xeon).", "Together these used 89 vCPU-minutes."]}}